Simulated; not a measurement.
{"property": "formation energy and charge levels of a defect in a 2D semiconductor or insulator", "host": "monolayer SnS₂ (1T)", "formula": "SnS2", "defect": "Se on a site of S", "symbol": "Se_S", "series": ["Atoms on a site of S, in monolayer SnS₂, with what is put in changing", "Monolayers with Se on the site of an anion, with the host changing"], "method": "Plane-wave PAW DFT in our DFT code, on a free-standing monolayer that repeats only in its plane, with no symmetry and no vibrations. r²SCAN+rVV10 made 69 rough relaxations in a cell of 36 sites at one k-point, from different sites, remade bonds, random moves and net spins, and from the lowest neutral shapes among 120 relaxations in the learned potential PET-MAD and in another. r²SCAN+rVV10 relaxed the lowest few at each charge in the main cell of 108 sites at Γ, and HSE06, which has no dispersion here, relaxed the lowest few of those, and each charge's shape at the next. r²SCAN+rVV10 also tried HSE06's lowest. rev-vdW-DF2 relaxed only r²SCAN+rVV10's lowest, or failing that HSE06's. Each of these three functionals has its own lattice, which is held. Forces were brought under 0.025 eV/Å. The charges from −2 to +2 were tried. The screened hybrid is a single point on HSE06's structure. It is r²SCAN with a share of exact exchange that follows the sheet's calculated screening, from 13% at short range to 100% at long range. Spin–orbit coupling is only in the values that name it, which are single points with any moment along the normal. Each listed charge's lowest state in the main cell was tested by our DFT code's search for lower electronic states. A charged cell is corrected to a lone defect by our own form of the dielectric-slab correction (after Komsa and others, Phys. Rev. X 4, 031044), with r²SCAN+rVV10's static polarisabilities and the far atoms' potentials. The large cell has 192 sites.", "lab_check_and_known_error": "This kind missed its lab check for levels, sites and ionisation energies, and passed it for the type of doping. The levels were measured by tunnelling in Mo and W dichalcogenides on substrates, while these sheets are free, and are themselves uncertain by 0.1 to 0.35 eV. With spin–orbit shifts added, HSE06's one-electron levels missed 21 measured depths by 0.30 eV on average (14% of the gap, against a mark of 10%), mostly by being shallower, and ordered 87% of clearly different pairs rightly. Its charge transition levels missed 12 by 0.29 eV (15%), the screened hybrid's by 0.27 (14%), and both ordered only 55% rightly. HSE06 had the measured type of doping in 24 of 26 cases, and the site, shape or spin in 10 of 14, some of them measured on thicker crystals, and two hosts' ionisation energies missed by 3% on average. Before doubtful measurements were set aside those were 25 of 29, 10 of 15 and, for three hosts, 6%. No formation energy was checked against a measurement. In r²SCAN+rVV10, and mostly in Mo and W dichalcogenides, a cell about twice as large moved formation energies and levels by 0.02 eV on average (under 1% of the mean energy or gap), though a shallow carrier's can move by 0.2. In that functional VASP repeated 49 formation energies to 0.02 eV on average (0.7% of their mean size), and 99 levels to under 0.01 eV (0.3% of the gap). In 59 cases from across this kind, a search with three times the starts found an HSE06 state that was over 0.1 eV lower (4% of a typical gap) at 10 of 195 charges, by up to 0.85 eV, though at none in a Mo or W dichalcogenide.", "definitions": "A defect counts as named while its guests stay near their sites and no other atom leaves its own by most of a bond. Other defects of the same atoms, such as swaps, weren't searched in full. Charge transition levels are thermodynamic, between the lowest shapes and spins found at each charge, and include the weakly screened energy of charging a sheet in vacuum. Of the band gaps, only the screened hybrid's and G₀W₀'s have that energy too, so a level just beyond another method's edge (a negative depth) can be inside a free sheet's gap. The screened hybrid's depths can be a few tenths of an eV too large, as its gap is mostly wider than G₀W₀'s and lacks spin–orbit coupling. A substrate or a dielectric would narrow the gap, and make donors and acceptors shallower. A carrier spreads over the cell if its mean weight on the outer half of the atoms is over 60% of that on all. A charge that is only such a carrier isn't counted, and a method that doesn't hold a charge has no value for its levels. A defect that is positive at mid-gap acts as a donor, and one that is negative as an acceptor, while a neutral one may still be a deep trap. There two charges are given where a level lies within 0.1 eV, and a neutral defect's spread carrier counts as given up. The screening length is 2π times the in-plane polarisability. One-electron levels are Kohn–Sham eigenvalues above that method's valence band, aligned by the far atoms with no charge correction. They're among the ten bands on either side of the last filled one, less those that spread over the cell. Without spin or spin–orbit coupling each holds two electrons. HSE06's solid reservoirs have r²SCAN+rVV10's cells, which are scaled to its own minimum unless they hold layers, chains or molecules. In a limit that is rich in one of the host's elements, the monolayer sets the other's, and no further compound is considered. A method in which the monolayer is unstable against its elements has no such limits. Heights count from the bent sheet, and nearest atoms are in Å from the defect's middle, with z along the normal. Moments are Hirshfeld's. A small v is a vacancy.", "notes": ["At the charge -1, r²SCAN+rVV10 didn't hold a further electron at the defect.", "At the charge -2, r²SCAN+rVV10 didn't hold a further electron at the defect.", "In HSE06 and the screened hybrid the charge +2 is stable over less than 0.15 eV, which is within the method's error."], "host_values": {"lattice_constants_Å": {"HSE06": [3.66], "r²SCAN+rVV10": [3.655], "rev-vdW-DF2": [3.683]}, "bonds_in_HSE06_Å": {"Sn–S": [2.56]}, "band_gap_eV": {"HSE06": 2.52, "screened hybrid": 3.58, "r²SCAN+rVV10": 1.95, "rev-vdW-DF2": 1.48, "r²SCAN+rVV10 with spin–orbit coupling": 1.96, "G₀W₀ from r²SCAN, on HSE06's structure": 3.38}, "valence_band_from_the_vacuum_eV": {"HSE06": -7.44, "screened hybrid": -8.03, "r²SCAN+rVV10": -7.11, "rev-vdW-DF2": -6.95, "r²SCAN+rVV10 with spin–orbit coupling": -7.11}, "static_screening_length_in_r²SCAN+rVV10_Å": 46.2, "carriers_trapped_by_the_perfect_sheet": {"about": "In the same cells and methods, the sheet with no defect was searched for a pair of holes or of electrons that traps itself, from joined atoms and broken bonds, and in HSE06 for a single carrier, from a few distortions. A positive depth means that they are lower trapped than in the band, and a negative one that the state is metastable. No barrier to trapping was calculated, and none of this was checked against a measurement.", "states": [{"carriers": "two holes", "structure_in_HSE06": "Of the host's atoms, these have drawn together: S–S from 3.66 to 2.11 Å. Of the host's atoms, these have drawn apart: S–Sn from 2.56 to 3.73 Å and S–Sn from 2.56 to 3.74 Å. The sheet bends by 0.2 Å across the cell.", "transition": "(+2/0)", "above_the_valence_band_eV": {"HSE06": 0.08, "screened hybrid": 0.51, "r²SCAN+rVV10": -0.37}}]}, "formation_energy_eV_per_formula_unit": {"HSE06": -1.36, "r²SCAN+rVV10": -1.38, "rev-vdW-DF2": -1.11}}, "formation_energy_when_neutral_eV": {"from solid Se (P3_121) and α-S": {"HSE06": 0.1, "r²SCAN+rVV10": 0.16, "rev-vdW-DF2": 0.18, "r²SCAN+rVV10 in the large cell": 0.16}, "on the two limits": "They are lower bounds, since a guest's own compounds with the host's elements may form first, which can raise them by several eV.", "Sn-rich, with Se from solid Se (P3_121)": {"HSE06": -0.58, "r²SCAN+rVV10": -0.53, "rev-vdW-DF2": -0.38}, "S-rich, with Se from solid Se (P3_121)": {"HSE06": 0.1, "r²SCAN+rVV10": 0.16, "rev-vdW-DF2": 0.18}}, "charge_with_the_Fermi_level_at_mid_gap": {"HSE06": "0", "screened hybrid": "0", "r²SCAN+rVV10": "0", "rev-vdW-DF2": "0"}, "charges_stable_within_the_gap": {"HSE06": [2, 0], "screened hybrid": [2, 0]}, "charge_transition_levels": [{"transition": "(+2/+1)", "from_the_vacuum_eV": {"HSE06": -7.0, "screened hybrid": -7.2}, "above_the_valence_band_eV": {"HSE06": 0.45, "screened hybrid": 0.83}, "below_the_conduction_band_eV": {"HSE06": 2.08, "screened hybrid": 2.76}, "notes_on_the_results": {"caution": ["In HSE06 the charge +1 is never the lowest (negative U)."]}}, {"transition": "(+1/0)", "from_the_vacuum_eV": {"HSE06": -7.56, "screened hybrid": -7.66}, "above_the_valence_band_eV": {"HSE06": -0.12, "screened hybrid": 0.37}, "below_the_conduction_band_eV": {"HSE06": 2.64, "screened hybrid": 3.22}, "notes_on_the_results": {"caution": ["In HSE06 and the screened hybrid the perfect sheet's own level for trapped holes is deeper than this one or within 0.2 eV of it, so in this step the defect holds them little better, if at all. In HSE06 the charge +1 is never the lowest (negative U)."]}}, {"transition": "(+2/0)", "from_the_vacuum_eV": {"HSE06": -7.28, "screened hybrid": -7.43, "r²SCAN+rVV10": -7.39, "rev-vdW-DF2": -7.27, "r²SCAN+rVV10 with spin–orbit coupling": -7.39, "r²SCAN+rVV10 in the large cell": -7.41}, "above_the_valence_band_eV": {"HSE06": 0.16, "screened hybrid": 0.6, "r²SCAN+rVV10": -0.28, "rev-vdW-DF2": -0.33, "r²SCAN+rVV10 with spin–orbit coupling": -0.28, "r²SCAN+rVV10 in the large cell": -0.29}, "below_the_conduction_band_eV": {"HSE06": 2.36, "screened hybrid": 2.99, "r²SCAN+rVV10": 2.23, "rev-vdW-DF2": 1.81, "r²SCAN+rVV10 with spin–orbit coupling": 2.23, "r²SCAN+rVV10 in the large cell": 2.25}, "notes_on_the_results": {"caution": ["In HSE06 and the screened hybrid the perfect sheet's own level for trapped holes is deeper than this one or within 0.2 eV of it, so in this step the defect holds them little better, if at all."]}}], "agreement_of_the_methods": "HSE06, r²SCAN+rVV10 and rev-vdW-DF2 agree on the sign of the formation energy from the elements, and span 0.08 eV, or 44% of the largest. HSE06, screened hybrid, r²SCAN+rVV10 and rev-vdW-DF2 agree on its charge at mid-gap. From the vacuum, the 2 functionals' (+2/+1) levels span 0.20 eV, or 8% of HSE06's gap. From the vacuum, the 2 functionals' (+1/0) levels span 0.10 eV, or 4% of HSE06's gap. From the vacuum, the 4 functionals' (+2/0) levels span 0.16 eV, or 6% of HSE06's gap.", "states": [{"charge": 2, "method": "HSE06", "net_spin_μB": 0, "structure": "One Se lies 0.52 Å outwards and 0.70 Å sideways from a site of S, with 1 S at 2.26 Å and 2 Sn at 2.77 and 2.83 Å. From it, that site's other neighbours are 1 Sn at 3.76 Å. Of the host's atoms, these have drawn apart: S–Sn from 2.56 to 3.69 Å. The sheet bends by 0.2 Å across the cell.", "Bader_charges_e": ["Se -0.22"], "one_electron_levels_in_the_gap_eV": {"HSE06": [], "r²SCAN+rVV10 with spin–orbit coupling": []}, "charge_correction_eV": 2.4, "nearest_atoms": ["Se 0.00 0.00 1.93", "S -2.25 0.04 1.73", "Sn 0.62 -2.05 0.17", "Sn -1.18 1.31 -0.28", "Sn 2.70 1.35 -0.30", "S 2.38 -0.88 -1.32", "S -1.15 -3.22 1.57", "S -1.13 -0.95 -1.38", "S 2.46 3.28 1.28", "S 4.26 0.27 1.40", "S -1.16 3.33 1.25", "S 2.50 -2.98 1.56", "S 0.71 2.26 -1.61", "Sn -2.89 -2.05 0.16"], "next_states_found": [{"higher_by_eV": {"HSE06": 0.17}, "net_spin_μB": 0, "structure": "One Se lies 0.28 Å outwards and 0.25 Å sideways from a site of S, with 3 Sn at 2.66 Å. Of the host's atoms, these have drawn together: S–S from 3.66 to 2.11 Å. Of the host's atoms, these have drawn apart: S–Sn from 2.56 to 3.73 Å (×2). The sheet bends by 0.2 Å across the cell."}, {"higher_by_eV": {"HSE06": 1.31}, "net_spin_μB": 0, "structure": "One Se lies 0.19 Å outwards from a site of S, with 3 Sn at 2.71 and 2.79 (×2) Å. The sheet bends by 0.2 Å across the cell."}]}, {"charge": 1, "method": "HSE06", "net_spin_μB": 1, "structure": "One Se lies 0.25 Å outwards and 0.05 Å sideways from a site of S, with 3 Sn at 2.70, 2.81 and 2.91 Å.", "largest_moments_μB": ["Se 0.51", "S 0.10", "S 0.08"], "Bader_charges_e": ["Se -0.48"], "one_electron_levels_in_the_gap_eV": {"HSE06": ["0.64: down, empty, 48% on S, 42% on Se, 10% on Sn"]}, "charge_correction_eV": 0.6, "nearest_atoms": ["Se 0.00 0.00 1.66", "Sn 0.04 -2.16 0.03", "Sn -1.83 1.13 -0.15", "Sn 1.93 1.14 -0.21", "S -3.53 0.04 1.43", "S 3.60 0.05 1.40", "S -1.76 -1.05 -1.44", "S 1.83 -1.05 -1.46", "S 1.85 3.16 1.34", "S -1.78 3.18 1.35", "S -1.80 -3.18 1.47", "S 0.03 2.13 -1.56", "S 1.87 -3.17 1.46"], "next_states_found": [{"higher_by_eV": {"HSE06": 0.9}, "net_spin_μB": 1, "structure": "One Se lies 0.58 Å outwards and 0.79 Å sideways from a site of S, with 1 S at 2.24 Å and 2 Sn at 2.75 and 2.91 Å. From it, that site's other neighbours are 1 Sn at 3.89 Å. Of the host's atoms, these have drawn apart: S–Sn from 2.56 to 3.72 Å. The sheet bends by 0.2 Å across the cell."}]}, {"charge": 0, "method": "HSE06", "net_spin_μB": 0, "structure": "One Se lies 0.19 Å outwards from a site of S, with 3 Sn at 2.68 Å.", "Bader_charges_e": ["Se -0.70"], "one_electron_levels_in_the_gap_eV": {"HSE06": [], "r²SCAN+rVV10 with spin–orbit coupling": ["0.06 (×2): filled"]}, "nearest_atoms": ["Se 0.00 0.00 1.68", "Sn 0.00 -2.13 0.06", "Sn -1.85 1.07 0.06", "Sn 1.85 1.07 0.06", "S -1.82 -1.05 -1.39", "S 0.00 2.10 -1.39", "S 1.82 -1.05 -1.39", "S 1.84 3.20 1.48", "S -1.85 -3.20 1.49", "S -1.85 3.20 1.49", "S 1.85 -3.20 1.48", "S 3.69 0.00 1.48", "S -3.70 0.00 1.49"]}], "run_times": ["r²SCAN+rVV10 single point in our DFT code (36 atoms): 12 s on 4 vCPUs (AMD EPYC).", "r²SCAN+rVV10 rough relaxations of the search, up to eight in turn, in our DFT code, 16 runs (36 atoms): 26 to 1,172 s each on 4 vCPUs (AMD EPYC, Intel Xeon).", "relaxations with a learned potential, and not DFT (36 atoms): 2 s on one shared H100.", "relaxations with the learned potential PET-MAD, and not DFT (36 atoms): 103 s on 16 vCPUs (AMD EPYC).", "r²SCAN+rVV10 single point in our DFT code, 4 runs (108 atoms): 27 to 72 s each on 16 vCPUs (AMD EPYC).", "r²SCAN+rVV10 relaxation in our DFT code, 9 runs (108 atoms): 60 to 213 s each on 16 vCPUs (AMD EPYC, AMD EPYC 9755, Intel Xeon).", "HSE06 single point in our DFT code (108 atoms): 14 s on one H100.", "HSE06 relaxation in our DFT code, 7 runs (108 atoms): 14 to 28 s each on one H200.", "HSE06 relaxation in our DFT code (108 atoms): 129 s on 16 vCPUs (AMD EPYC).", "HSE06 search for a lower electronic state in our DFT code, 3 runs (108 atoms): 31 to 33 s each on one H200.", "r²SCAN+rVV10 search for a lower electronic state in our DFT code, 2 runs (108 atoms): 124 to 128 s each on 16 vCPUs (AMD EPYC).", "screened hybrid single point in our DFT code (108 atoms): 26 s on one H200.", "screened hybrid single point with a search for a lower electronic state in our DFT code, 2 runs (108 atoms): 40 to 88 s each on one H200.", "rev-vdW-DF2 single point in our DFT code (108 atoms): 23 s on 16 vCPUs (AMD EPYC).", "rev-vdW-DF2 relaxation with a search for a lower electronic state in our DFT code, 3 runs (108 atoms): 38 to 144 s each on 16 vCPUs (AMD EPYC).", "r²SCAN+rVV10 spin–orbit single point in our DFT code (108 atoms): 13 s on one H200.", "r²SCAN+rVV10 spin–orbit single point with a search for a lower electronic state in our DFT code, 2 runs (108 atoms): 11 to 12 s each on one H200.", "r²SCAN+rVV10 single point in our DFT code (192 atoms): 11 s on one H200.", "r²SCAN+rVV10 relaxation in our DFT code, 2 runs (192 atoms): 10 to 21 s each on one H200.", "screened hybrid single point with a search for a lower electronic state in our DFT code (108 atoms): 35 s on one H100."]}